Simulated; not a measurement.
{"formula": "C4H7K3O12P2", "space_group": "P-1", "property": "band gap", "method": {"name": "HSE06, without phonons or spin–orbit coupling, but for the values that name the coupling", "program": "dft"}, "notes": ["Coordinates of k are in the reciprocal axes of the conventional cell."], "values": {"band_gap_eV": 6.87, "gap_type": "indirect", "valence_top_at": "zone-boundary point k = (0.5, −0.5, 0.5)", "conduction_bottom_at": "zone-boundary point k = (0, 0.5, −0.5)", "least_direct_gap_eV": 6.9, "least_direct_gap_at": "zone-boundary point k = (0, 0.5, −0.5)", "band_gap_with_spin_orbit_eV": 6.87}, "structure": {"cell": {"a": 8.464, "b": 8.869, "c": 9.807, "alpha": 113.42, "beta": 93.99, "gamma": 95.5}, "sites": [["K", "1a", 0, 0, 0], ["K", "1d", 0.5, 0, 0], ["K", "2i", 0.1738, 0.1804, 0.4479], ["K", "2i", 0.3295, 0.4409, 0.1866], ["H", "1g", 0, 0.5, 0.5], ["H", "1h", 0.5, 0.5, 0.5], ["H", "2i", 0.0657, 0.7841, 0.2623], ["H", "2i", 0.0834, 0.5024, 0.8967], ["H", "2i", 0.1949, 0.782, 0.528], ["H", "2i", 0.264, 0.5504, 0.831], ["H", "2i", 0.3759, 0.9109, 0.5478], ["H", "2i", 0.4464, 0.2537, 0.7808], ["C", "2i", 0.0513, 0.5948, 0.7285], ["C", "2i", 0.1495, 0.5914, 0.8621], ["C", "2i", 0.3065, 0.8435, 0.6013], ["C", "2i", 0.4019, 0.7129, 0.6144], ["P", "2i", 0.213, 0.1259, 0.7728], ["P", "2i", 0.2677, 0.792, 0.1387], ["O", "2i", 0.0422, 0.3022, 0.2562], ["O", "2i", 0.0581, 0.094, 0.6734], ["O", "2i", 0.0727, 0.4814, 0.6016], ["O", "2i", 0.1527, 0.7128, 0.2207], ["O", "2i", 0.1718, 0.7537, 0.9784], ["O", "2i", 0.2116, 0.2054, 0.9378], ["O", "2i", 0.2768, 0.9514, 0.7457], ["O", "2i", 0.2965, 0.9766, 0.2136], ["O", "2i", 0.34, 0.2188, 0.7123], ["O", "2i", 0.4081, 0.6955, 0.1099], ["O", "2i", 0.4321, 0.6078, 0.4862], ["O", "2i", 0.4452, 0.7117, 0.7361]], "relaxed_in": "r²SCAN+rVV10", "starting_structure": "a measured one from the Crystallography Open Database"}, "ground_state": {"method": "r²SCAN+rVV10", "program": "dft", "energy_above_hull_meV_per_atom": 116, "band_gap_eV": 5.5, "magnetic_order": "none"}, "notes_on_the_results": {"notes": ["Spin–orbit coupling doesn't change the gap in r²SCAN on this structure, and so is taken not to change HSE06's."], "on_the_method": {"known_error": "In our tests on 19 crystals other than halides to which it gave over 6 eV, HSE06 missed the measured gap, mostly an edge of absorption, by 0.65 eV on average, and was usually too narrow."}}, "run_times": {"this_property": ["HSE06 single point with band energies (56 atoms, 12 k-points, bands at 6 k-points): 36 s on 32 vCPUs (Intel Xeon).", "r²SCAN single point, 2 runs (56 atoms): 10 s (18 k-points) and 31 s (75 k-points) on 16 vCPUs (AMD EPYC).", "r²SCAN single point with band energies, 2 runs (56 atoms, 18 k-points): 22 s (bands at 29 k-points) and 33 s (bands at 78 k-points) on 16 vCPUs (AMD EPYC).", "r²SCAN+SOC single point with band energies (56 atoms, 18 k-points, with a search for the band edges over many further k-points): 40 s on 16 vCPUs (AMD EPYC).", "Together these used 55 vCPU-minutes.", "Of these, the runs added for a study of the band edges with spin–orbit coupling (methods run: r²SCAN, r²SCAN+SOC) used 36 vCPU-minutes.", "A calculation may also rest on runs that weren't added for it."]}}